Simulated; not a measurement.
{"formula": "Na(H3PO4)(H2PO4)", "space_group": "P2_1/c", "property": "refractive index and optical absorption", "method": {"name": "r²SCAN by independent particles, moved to HSE06's gap, without excitons, local fields, phonons or spin–orbit coupling", "program": "dft", "known_error": "In our tests on 54 crystals with direct gaps over 1.2 eV, it missed the refractive index measured below the gap by 3% on average, while Abbe numbers were about a quarter too high, and absorption near the edge was often only half the measured."}, "notes": ["The onsets share the error of HSE06's gap. In our tests on 19 crystals other than halides to which it gave over 6 eV, HSE06 missed the measured gap, mostly an edge of absorption, by 0.65 eV on average, and was usually too narrow.", "The remaining notes are on the crystal's structure and ground state.", "The gap in r²SCAN is typically 20 to 30% too narrow, by our tests."], "structure": {"cell": {"a": 8.479, "b": 7.79, "c": 10.399, "beta": 90.66}, "sites": [["Na", "4e", 0.2209, 0.0878, 0.1635], ["H", "4e", 0.0411, 0.598, 0.8998], ["H", "4e", 0.1697, 0.7073, 0.1904], ["H", "4e", 0.1915, 0.0377, 0.8595], ["H", "4e", 0.4366, 0.1546, 0.5206], ["H", "4e", 0.4745, 0.6683, 0.6655], ["P", "4e", 0.0392, 0.2413, 0.43], ["P", "4e", 0.4143, 0.5068, 0.1921], ["O", "4e", 0.0034, 0.2138, 0.5758], ["O", "4e", 0.106, 0.0859, 0.3658], ["O", "4e", 0.1136, 0.696, 0.6422], ["O", "4e", 0.1505, 0.1014, 0.9403], ["O", "4e", 0.259, 0.5561, 0.2533], ["O", "4e", 0.3842, 0.1576, 0.6074], ["O", "4e", 0.463, 0.547, 0.7008], ["O", "4e", 0.4864, 0.65, 0.1145]], "relaxed_in": "r²SCAN", "starting_structure": "a measured one, of the deuterated compound, from the Crystallography Open Database"}, "values": {"refractive_index_at_long_wavelengths": 1.48, "electronic_permittivity": 2.2, "refractive_index_at_589_nm": 1.49, "refractive_index_at_589_nm_by_polarisation": {"at 30° from a": 1.46, "at 29° from c": 1.5, "along b": 1.51}, "birefringence_at_long_wavelengths": 0.051, "birefringence_at_589_nm": 0.052, "abbe_number": 88, "onset_of_direct_absorption_at_1_per_μm_eV": 8.36, "onset_above_band_gap_eV": 0.79, "onset_of_direct_absorption_at_10_per_μm_eV": 9.34, "direct_absorption_at_589_nm_per_μm": 0, "efficiency_of_an_ideal_solar_cell_0.5_μm_thick_by_direct_absorption_percent": 0.0}, "ground_state": {"method": "r²SCAN", "program": "dft", "energy_above_hull_meV_per_atom": 0, "magnetic_order": "none"}, "notes_on_the_results": {"notes": ["Every transition is moved up by 1.16 eV, which makes the least direct gap 7.57 eV, as in HSE06. That is also its band gap.", "The transition across r²SCAN's least direct gap, at Γ, is forbidden or nearly so: its Kane energy 2|p|²/m is under 0.01 eV. The first transition at that point whose mean Kane energy is 1 eV or more lies 1.49 eV higher.", "Direct absorption that is under 1 per μm, but can still matter in a thick piece, begins at the least direct gap of 7.57 eV.", "Some polarisation reaches 1 per μm at 8.19 eV, and at 8.62 eV all of them do, a spread of 0.43 eV. The first polarisation lies at 34° from a and the last along b, 90° apart.", "Up to 15 eV, the mean ε₂, smoothed by 0.1 eV, has a peak of 2.7 at 12.1 eV."]}, "run_times": {"this_property": ["HSE06 single point with band energies (64 atoms, 8 k-points, bands at 4 k-points): 38 s on 16 vCPUs (AMD EPYC).", "r²SCAN single point with independent-particle optics (64 atoms, 36 k-points, 18-point k-mesh for the optics, 315 bands, k·p interpolation between the k-points): 56 s on 16 vCPUs (AMD EPYC).", "r²SCAN single point with independent-particle optics (64 atoms, 36 k-points, 1 k-point for the optics, 115 empty bands): 31 s on 16 vCPUs (AMD EPYC).", "Together these used 33 vCPU-minutes."]}}